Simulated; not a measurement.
{"formula": "Al2Si2O5(OH)4", "space_group": "Cc", "property": "spin–orbit splittings at the band edges", "method": {"name": "r²SCAN with spin–orbit coupling", "program": "dft", "known_error": "In our tests on 11 semiconductors with no atom heavier than tellurium, r²SCAN's split-off energies were typically 5% under the measured ones (in Carrier and Wei, arXiv:cond-mat/0403409), while its gaps are usually too narrow, and its spin splittings have had only one test against measurement (Sakano et al., arXiv:1205.3005)."}, "notes": ["The bands, and so the gap, were made self-consistent with spin–orbit coupling, with no atom moved.", "Coordinates of k are in the reciprocal axes of the conventional cell.", "The remaining notes are on the crystal's structure and ground state.", "The gap in r²SCAN+rVV10 is typically 20 to 30% too narrow, by our tests."], "structure": {"cell": {"a": 5.115, "b": 8.864, "c": 14.312, "beta": 94.86}, "sites": [["Al", "4a", 0, 0.089, 0], ["Al", "4a", 0.0064, 0.2464, 0.4992], ["H", "4a", 0.1407, 0.2398, 0.8669], ["H", "4a", 0.1181, 0.078, 0.3676], ["H", "4a", 0.0774, 0.4849, 0.4144], ["H", "4a", 0.4278, 0.1729, 0.5793], ["Si", "4a", 0.39, 0.1038, 0.1908], ["Si", "4a", 0.4023, 0.4322, 0.1914], ["O", "4a", 0.1141, 0.0783, 0.435], ["O", "4a", 0.1243, 0.4891, 0.2231], ["O", "4a", 0.1314, 0.0425, 0.238], ["O", "4a", 0.1722, 0.3942, 0.4323], ["O", "4a", 0.1749, 0.2342, 0.9341], ["O", "4a", 0.3326, 0.2668, 0.5742], ["O", "4a", 0.333, 0.1153, 0.0787], ["O", "4a", 0.4067, 0.4236, 0.0792], ["O", "4a", 0.4595, 0.2668, 0.238]], "relaxed_in": "r²SCAN+rVV10", "starting_structure": "a measured one from the Crystallography Open Database"}, "values": {"r²SCAN_gap_without_the_coupling_eV": 5.93, "r²SCAN_gap_with_the_coupling_eV": 5.93, "valence_top_at": "zone-boundary point k = (0, 1, 0)", "conduction_bottom_at": "Γ", "valence_spin_splitting_meV": 0, "valence_spin_splitting_coefficient_α_eV_Å": "under 0.05", "conduction_spin_splitting_meV": 0, "conduction_spin_splitting_coefficient_α_eV_Å": "under 0.05"}, "ground_state": {"method": "r²SCAN+rVV10", "program": "dft", "energy_above_hull_meV_per_atom": 9, "magnetic_order": "none"}, "notes_on_the_results": {"notes": ["Without the coupling, neither edge is a threefold level that lies clear of the other bands, so no split-off energy is given.", "Spins at the valence edge: the band's two branches lie within 1 meV of each other. Near the zone-boundary point k = (0, 1, 0) they have no splitting that is linear in k, or one with a coefficient under 0.05 eV Å.", "Spins at the conduction edge: the band's two branches lie within 1 meV of each other. Near Γ they have no splitting that is linear in k, or one with a coefficient under 0.05 eV Å."]}, "run_times": {"this_property": ["r²SCAN single point (34 atoms, 30 k-points): 15 s on 4 vCPUs (AMD EPYC).", "r²SCAN single point (34 atoms, 120 k-points): 13 s on 16 vCPUs (AMD EPYC).", "r²SCAN single point with band energies, 2 runs (34 atoms, 30 k-points): 12 s (bands at 27 k-points) and 25 s (bands at 78 k-points) on 16 vCPUs.", "r²SCAN+SOC single point with band energies (34 atoms, 30 k-points, with a search for the band edges over many further k-points): 88 s on 16 vCPUs (AMD EPYC).", "Together these used 38 vCPU-minutes."]}}